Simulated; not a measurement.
{"material": "amorphous Si₀.₇Zr₀.₃O₂ on Ge", "family": "amorphous insulators on silicon, germanium and other cubic channels", "design": {"channel": "Ge", "host": "Si", "guest": "Zr", "share": 0.3, "nitrogen": 0}, "what": "one cell of amorphous Si₀.₇Zr₀.₃O₂", "formula": "Zr11O74Si26", "method": "Quenched from the melt with the learned potential PET-MAD, which also gave the vibrations, and relaxed with its cell in r²SCAN (our DFT code). The gap with vibrations is from one snapshot, so its difference from the gap at rest is noisy. A gap is at Γ. It passes over one filled level for every 20 anions, and up to as many empty ones that are spread over fewer than ten atoms. The optical permittivity is from r²SCAN in VASP.", "check_against_measurements": {"summary": "This method failed its check, against internal photoemission from one group on 12 channels and photoemission from seven groups on silicon. Between channels, a change in the insulator's conduction edge over the channel's valence edge was 0.68 eV off (root mean square), where 0.5 was allowed and predicting no change gives 0.70. A change of insulator was 0.69 eV off for electrons, against 0.64, and 0.87 for holes, against 0.92. Without silica, both were about twice as far off as predicting no change. Against internal photoemission, the conduction edges of insulators other than silica lay 0.5 eV too low on silicon, on average, and 0.5 eV too high on germanium. Barriers for holes were 0.7 eV too high on average, and Al₂O₃'s and HfO₂'s on silicon 0.9 to 2.3 eV too high. Nine of the alloy channels weren't compared, SiGe among them. The channel's gap, which the barrier for electrons subtracts, is unchecked, as are the density, the permittivity and the bonds.", "properties": {}}, "caveats": ["By our own rule, a cell is partly crystallised if its cations' strongest Bragg peak is over half a perfect crystal's. Glassy ones have 0.15 to 0.4 of it, and some lie between.", "The hybrid's gaps of these glasses can miss those of real films by about 2 eV either way. Silica's is 9.9 eV against a measured 8.9 (Afanas'ev and Stesmans, 2000)."], "quench_ps": 13.8, "partly_crystallised": false, "density_g_cm3": 2.849, "optical_permittivity_zz": 2.557, "gap_ev": {"r2scan": 4.994, "hse06": 6.134, "dielectric_dependent_pbe0": 8.334, "dielectric_dependent_pbe0_with_vibrations": 8.364}, "cations": {"Si": {"anions_around": 4.0, "median_bond_angstrom": 1.618}, "Zr": {"anions_around": 5.545, "median_bond_angstrom": 2.055}}, "largest_force_left_ev_angstrom": 0.017, "structure_from_learned_potential": {"lattice_angstrom": [[11.895, 0.0, 0.0], [0.0, 11.895, 0.0], [0.0, 0.0, 11.895]], "sites_fractional": [["Si", 0.8875, 0.6906, 0.8462], ["O", 0.9285, 0.5653, 0.3465], ["O", 0.8289, 0.2595, 0.562], ["Zr", 0.3909, 0.5565, 0.8036], ["Zr", 0.2543, 0.5598, 0.0951], ["Zr", 0.0437, 0.7323, 0.5543], ["Zr", 0.4885, 0.4915, 0.3792], ["O", 0.5852, 0.8445, 0.9506], ["O", 0.7359, 0.4763, 0.2721], ["O", 0.0124, 0.2631, 0.06], ["O", 0.242, 0.8063, 0.2762], ["O", 0.1691, 0.7053, 0.0471], ["Si", 0.8014, 0.7549, 0.6161], ["O", 0.5525, 0.9638, 0.7017], ["Si", 0.1993, 0.9387, 0.704], ["O", 0.9206, 0.3612, 0.3235], ["O", 0.9682, 0.7181, 0.148], ["O", 0.8618, 0.0842, 0.0562], ["O", 0.7296, 0.9702, 0.8431], ["O", 0.6764, 0.4722, 0.8773], ["Zr", 0.2256, 0.5308, 0.541], ["O", 0.129, 0.3966, 0.4482], ["O", 0.4996, 0.3276, 0.4546], ["O", 0.0805, 0.2538, 0.6149], ["O", 0.1777, 0.9153, 0.8341], ["O", 0.5274, 0.335, 0.2507], ["Si", 0.0447, 0.7632, 0.0456], ["O", 0.0823, 0.8942, 0.0498], ["Si", 0.4431, 0.0069, 0.6306], ["O", 0.6306, 0.3339, 0.6282], ["Zr", 0.8947, 0.7631, 0.2895], ["O", 0.6362, 0.9247, 0.386], ["O", 0.7276, 0.0909, 0.656], ["O", 0.9918, 0.1545, 0.801], ["Si", 0.6868, 0.9749, 0.7129], ["Si", 0.366, 0.7957, 0.2231], ["O", 0.68, 0.5713, 0.0804], ["Si", 0.8032, 0.4459, 0.8353], ["Si", 0.8362, 0.4613, 0.3622], ["O", 0.358, 0.4292, 0.154], ["O", 0.5023, 0.6551, 0.7149], ["O", 0.2124, 0.6951, 0.4737], ["O", 0.3331, 0.9458, 0.6795], ["Si", 0.2342, 0.1914, 0.3041], ["O", 0.7786, 0.0832, 0.4367], ["O", 0.7723, 0.7542, 0.8808], ["Si", 0.1702, 0.7161, 0.3459], ["Si", 0.7562, 0.3698, 0.5941], ["O", 0.0488, 0.7717, 0.3766], ["O", 0.5536, 0.5915, 0.263], ["O", 0.9877, 0.7365, 0.9229], ["Si", 0.0387, 0.1367, 0.674], ["Si", 0.68, 0.5882, 0.2165], ["O", 0.3817, 0.8732, 0.1123], ["Si", 0.6796, 0.0486, 0.3496], ["O", 0.2467, 0.105, 0.1991], ["O", 0.812, 0.4314, 0.7013], ["Si", 0.1267, 0.3115, 0.1071], ["O", 0.3635, 0.2175, 0.3319], ["O", 0.2778, 0.5738, 0.6866], ["O", 0.509, 0.5914, 0.949], ["O", 0.1138, 0.447, 0.1245], ["Zr", 0.2382, 0.8919, 0.983], ["Si", 0.569, 0.6588, 0.5991], ["O", 0.8844, 0.9203, 0.2352], ["O", 0.8739, 0.7618, 0.5008], ["O", 0.3488, 0.7731, 0.9073], ["O", 0.4242, 0.214, 0.0993], ["O", 0.1801, 0.1799, 0.4287], ["Si", 0.4942, 0.243, 0.3487], ["Si", 0.6061, 0.5036, 0.9875], ["O", 0.1308, 0.846, 0.6332], ["O", 0.2914, 0.5312, 0.9433], ["O", 0.9038, 0.723, 0.7091], ["O", 0.8789, 0.5564, 0.8634], ["O", 0.2867, 0.3389, 0.5727], ["Si", 0.8188, 0.1255, 0.56], ["O", 0.3356, 0.5192, 0.407], ["Si", 0.7159, 0.8669, 0.9335], ["Si", 0.1721, 0.2846, 0.5202], ["O", 0.7755, 0.4497, 0.4835], ["Si", 0.3039, 0.1503, 0.078], ["O", 0.7458, 0.6995, 0.2533], ["Si", 0.813, 0.99, 0.1416], ["O", 0.4542, 0.8223, 0.3219], ["O", 0.1502, 0.2874, 0.245], ["O", 0.4352, 0.4036, 0.7593], ["O", 0.5493, 0.3905, 0.0385], ["Zr", 0.4644, 0.3073, 0.6296], ["O", 0.2263, 0.2568, 0.0359], ["O", 0.7484, 0.8753, 0.645], ["Zr", 0.9188, 0.1948, 0.9454], ["O", 0.7051, 0.6613, 0.6212], ["O", 0.9419, 0.0782, 0.5951], ["O", 0.3003, 0.0499, 0.9921], ["O", 0.5752, 0.1376, 0.3589], ["O", 0.1499, 0.0611, 0.671], ["O", 0.7169, 0.0514, 0.2193], ["O", 0.1573, 0.5982, 0.2781], ["Si", 0.4587, 0.3442, 0.1279], ["O", 0.5422, 0.5479, 0.5243], ["O", 0.3791, 0.6735, 0.1576], ["Si", 0.5203, 0.8682, 0.4322], ["O", 0.7666, 0.8942, 0.0554], ["O", 0.4402, 0.1431, 0.6385], ["O", 0.4537, 0.9668, 0.4991], ["Zr", 0.4667, 0.7494, 0.0078], ["O", 0.0658, 0.5753, 0.5788], ["O", 0.8408, 0.332, 0.8996], ["Zr", 0.0607, 0.4526, 0.3024], ["O", 0.5434, 0.7666, 0.5176]]}, "structure_after_r2scan": {"lattice_angstrom": [[12.183, -0.1, 0.133], [-0.1, 12.051, 0.095], [0.133, 0.095, 11.586]], "sites_fractional": [["Si", 0.8832, 0.6952, 0.8531], ["O", 0.9324, 0.56, 0.352], ["O", 0.8201, 0.2547, 0.579], ["Zr", 0.4058, 0.5425, 0.7993], ["Zr", 0.2528, 0.5615, 0.1081], ["Zr", 0.038, 0.7239, 0.5641], ["Zr", 0.4816, 0.4921, 0.3684], ["O", 0.58, 0.8178, 0.988], ["O", 0.7442, 0.4803, 0.2632], ["O", 0.0267, 0.2531, 0.0589], ["O", 0.2422, 0.807, 0.2891], ["O", 0.1478, 0.6645, 0.0422], ["Si", 0.7966, 0.7572, 0.6162], ["O", 0.5396, 0.9514, 0.6989], ["Si", 0.1881, 0.9392, 0.6993], ["O", 0.9218, 0.3614, 0.3167], ["O", 0.968, 0.7253, 0.1514], ["O", 0.869, 0.0803, 0.0537], ["O", 0.6995, 0.9519, 0.8514], ["O", 0.689, 0.4636, 0.8803], ["Zr", 0.2204, 0.5253, 0.555], ["O", 0.1335, 0.3939, 0.4523], ["O", 0.4919, 0.3305, 0.4546], ["O", 0.0751, 0.2467, 0.6109], ["O", 0.1661, 0.9411, 0.8351], ["O", 0.5325, 0.3394, 0.2472], ["Si", 0.0508, 0.7543, 0.0436], ["O", 0.113, 0.873, 0.0568], ["Si", 0.4354, 0.9997, 0.628], ["O", 0.6252, 0.3332, 0.6296], ["Zr", 0.8941, 0.7667, 0.2957], ["O", 0.632, 0.9331, 0.3816], ["O", 0.7157, 0.0818, 0.6654], ["O", 0.9936, 0.1444, 0.8005], ["Si", 0.6706, 0.9636, 0.7165], ["Si", 0.3603, 0.8028, 0.2246], ["O", 0.6923, 0.5818, 0.0725], ["Si", 0.8135, 0.4482, 0.8352], ["Si", 0.8376, 0.4591, 0.357], ["O", 0.3607, 0.4344, 0.1714], ["O", 0.4949, 0.6379, 0.6895], ["O", 0.2042, 0.688, 0.4852], ["O", 0.32, 0.9476, 0.6737], ["Si", 0.2423, 0.1935, 0.3003], ["O", 0.7692, 0.0897, 0.441], ["O", 0.7687, 0.7499, 0.8933], ["Si", 0.1687, 0.7124, 0.3536], ["Si", 0.751, 0.3666, 0.5973], ["O", 0.0481, 0.7628, 0.381], ["O", 0.5579, 0.5883, 0.2491], ["O", 0.9841, 0.747, 0.9219], ["Si", 0.0308, 0.1284, 0.6662], ["Si", 0.6862, 0.5916, 0.2125], ["O", 0.3705, 0.8754, 0.1077], ["Si", 0.6768, 0.0568, 0.3494], ["O", 0.2551, 0.1158, 0.1867], ["O", 0.8106, 0.4352, 0.6976], ["Si", 0.1327, 0.3117, 0.1068], ["O", 0.3697, 0.2167, 0.3256], ["O", 0.2741, 0.5504, 0.7063], ["O", 0.5359, 0.6067, 0.9195], ["O", 0.1154, 0.444, 0.126], ["Zr", 0.2519, 0.9194, 0.9734], ["Si", 0.5754, 0.6542, 0.5798], ["O", 0.8806, 0.9236, 0.2416], ["O", 0.8733, 0.763, 0.5], ["O", 0.3459, 0.8045, 0.8957], ["O", 0.4297, 0.234, 0.0871], ["O", 0.1891, 0.1784, 0.4288], ["Si", 0.4959, 0.2466, 0.3472], ["Si", 0.617, 0.5199, 0.9792], ["O", 0.1261, 0.8333, 0.6454], ["O", 0.3371, 0.5748, 0.9621], ["O", 0.8951, 0.7281, 0.7112], ["O", 0.8822, 0.5613, 0.8642], ["O", 0.2843, 0.3293, 0.5807], ["Si", 0.8072, 0.1234, 0.5689], ["O", 0.3399, 0.5272, 0.427], ["Si", 0.7022, 0.8532, 0.9498], ["Si", 0.1746, 0.2797, 0.5222], ["O", 0.7738, 0.4376, 0.4783], ["Si", 0.3134, 0.1703, 0.0653], ["O", 0.7498, 0.6983, 0.2611], ["Si", 0.8125, 0.9909, 0.1442], ["O", 0.4551, 0.8272, 0.3145], ["O", 0.1572, 0.2868, 0.2462], ["O", 0.4361, 0.3877, 0.7679], ["O", 0.5428, 0.4188, 0.036], ["Zr", 0.4626, 0.2969, 0.6317], ["O", 0.2359, 0.2757, 0.0288], ["O", 0.7393, 0.8725, 0.6447], ["Zr", 0.9258, 0.1962, 0.9451], ["O", 0.7036, 0.6617, 0.6187], ["O", 0.9277, 0.0757, 0.5964], ["O", 0.3159, 0.0756, 0.9737], ["O", 0.576, 0.145, 0.3586], ["O", 0.1342, 0.0499, 0.6452], ["O", 0.721, 0.0608, 0.2177], ["O", 0.1621, 0.5962, 0.2825], ["Si", 0.4611, 0.3593, 0.1275], ["O", 0.5644, 0.5493, 0.4964], ["O", 0.369, 0.6786, 0.1659], ["Si", 0.5201, 0.8699, 0.4257], ["O", 0.7618, 0.8963, 0.0627], ["O", 0.4409, 0.1344, 0.6354], ["O", 0.4482, 0.9603, 0.4945], ["Zr", 0.442, 0.7331, 0.9987], ["O", 0.0629, 0.5698, 0.5951], ["O", 0.8602, 0.3377, 0.8976], ["Zr", 0.0598, 0.4502, 0.3069], ["O", 0.549, 0.7666, 0.5071]]}, "run_times": ["r²SCAN and HSE06 on the channel's crystal in our DFT code (8 atoms): 44 s on 16 vCPUs (Intel Xeon).", "melt, quench and vibrations of the glass with PET-MAD, 6 runs (111 atoms): 1,100 to 2,789 s each on 4 vCPUs (AMD EPYC, Intel Xeon).", "r²SCAN relaxation of the glass in our DFT code, 6 runs (111 atoms): 137 to 367 s each on 16 vCPUs (AMD EPYC, Intel Xeon).", "levels of the glass in our DFT code, once with HSE06 and twice with dielectric-dependent PBE0, 6 runs (111 atoms): 236 to 490 s each on 16 vCPUs (AMD EPYC, Intel Xeon).", "melt and quench of the insulator on the channel with PET-MAD, 10 runs (236 atoms): 626 to 1,889 s each on 16 vCPUs (AMD EPYC, Intel Xeon).", "r²SCAN relaxation of the stack in our DFT code, 10 runs (236 atoms): 250 to 776 s each on 16 vCPUs (AMD EPYC, Intel Xeon)."]}